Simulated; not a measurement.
{"property": "binding energies and charge levels of a defect pair", "host": "β-Ga₂O₃", "formula": "Ga2O3", "space_group": "C2/m", "defect": "Cl on a site of O next to Fe on a site of Ga", "symbol": "Cl_O–Fe_Ga", "method": "The defects' values and the gaps are calculated by DFT, and not measured. The main ones are the hybrid HSE06's, with PBE0's and r²SCAN's beside them where those were obtained. The program is the DFT code, a plane-wave PAW code, at 420 eV, with one mean-value k-point in each supercell. In every functional the cell is held at r²SCAN's lattice, and the host's sites and the distances between them are r²SCAN's. At each charge r²SCAN relaxed many starts in the small cell (sites, bonds made or broken, spins and random moves), and the best of those in the main cell. HSE06 then relaxed the best few at the charges that might be stable, with further starts where a carrier might settle on one atom. PBE0, whose gap is wider, relaxed HSE06's lowest states again. Charged cells have Kumagai and Oba's correction (Phys. Rev. B 89, 195205), by our own code, with the static permittivity. Band edges are the perfect crystal's in the same functional, a hybrid's from a coarse mesh plus r²SCAN's change to a fine one, and they aren't shifted to the measured gap. As a check of the size, r²SCAN's lowest structures were relaxed again in the large cell. There is no spin–orbit coupling, dispersion term or vibrational energy. Each run's spin is collinear and fixed. Open shells with no net spin were tried only on dangling bonds in a covalent crystal, or where some moments had turned over by themselves. Holes on separate anions were mostly tried only with parallel spins, so their net spin is undecided.", "known_error": "Against 60 measured levels of pairs, most of them in Si and none a deep one in an oxide, this method's HSE06 missed by 0.09 eV on average and by at most 0.42, so close levels or spins may be in the wrong order, and 14 of the 60 came out metastable or at or beyond a band's edge. Against 18 measured binding energies HSE06 missed by 0.21 eV on average and by at most 0.74, nearly always binding too strongly. Other functionals' values weren't checked against measurements. Levels in wide-gap oxides and nitrides are probably less sure, since they move with the share of exact exchange. The large cell moved about 95% of r²SCAN's levels and bindings by 0.09 eV or less, though it tends to move a layered host's further. Searching 61 defects again, with three times the random moves, found a lower state in HSE06 for 5 of them, by 0.2 to 0.5 eV, and at 7 of 183 stable charges.", "definitions": "The two parts are nearest neighbours of their kinds of site, and an interstitial lies beside its partner or on an atom beside it. A binding energy is the separate parts' energy less the pair's, so it's positive where they attract. At a fixed charge the parts share it in the cheapest way that their counted states allow, which may leave a hole (h⁺) or an electron (e⁻) to the crystal. At a given Fermi level each has its own stable charge, and electrons come and go at that level. A neutral defect is the lowest of its neutral state and its charged ones with their carriers given to the crystal, at the band's edge or self-trapped. Each charge has the lowest sites, shape and spin that were found for it, so a level may join states on unlike sites. Levels are thermodynamic. Stable charges, structures and unlabelled values are HSE06's. A level at or just beyond an edge is of a localised state, and may lie inside the real gap, above all where HSE06's is too narrow. Another functional's values are for the same charges, from its own valence band, and may lie outside its own gap. They're left out where no such state was obtained in it, or its lowest isn't counted. A state isn't counted if a carrier has over 30% of its weight spread on the far half of the atoms, so shallow, hydrogen-like levels are missing, and such a donor or acceptor shows as charged across the gap. Nor is one in which the host breaks down at an extreme charge, by joining its anions with more holes than the parts bring or by further atoms leaving their sites, though most that have a milder charge's shape do count, as do most pairs with v_O at +2. Such states weren't searched in full. A state's energy is its cell's less the perfect cell's, with its electrons exchanged at the valence band's top and no reservoir for its atoms. Its nearest atoms are in Å from its middle. An atom's moment is the spin in its share of the cell, which can be a neighbour's dangling bond's. A small v is a vacancy.", "notes_with_values_in_HSE06_unless_they_name_another_method": ["Some of these results are doubtful; see the notes after them."], "band_gap_eV": {"HSE06": 4.18, "PBE0": 4.9, "r2SCAN": 3.03}, "binding_energies": {"at_fixed_charge": [{"reaction": "Cl_O(+1) + Fe_Ga(0) → Cl_O–Fe_Ga(+1)", "binding_eV": {"HSE06": 0.03, "PBE0": 0.03, "r2SCAN": 0.07, "r2SCAN_in_the_large_cell": 0.07}}, {"reaction": "Cl_O(+1) + Fe_Ga(-1) → Cl_O–Fe_Ga(0)", "binding_eV": {"HSE06": 0.79, "PBE0": 0.79, "r2SCAN": 0.8, "r2SCAN_in_the_large_cell": 0.78}}], "by_fermi_level_in_HSE06": [{"fermi_level": "the host's own trapped hole's", "reaction": "Cl_O(+1) + Fe_Ga(+1) + e⁻ → Cl_O–Fe_Ga(+1)", "binding_eV": {"HSE06": -0.37}}, {"fermi_level": "mid-gap", "reaction": "Cl_O(+1) + Fe_Ga(0) → Cl_O–Fe_Ga(+1)", "binding_eV": {"HSE06": 0.03}}, {"fermi_level": "the conduction band's bottom", "reaction": "Cl_O(+1) + Fe_Ga(-1) → Cl_O–Fe_Ga(0)", "binding_eV": {"HSE06": 0.79}}], "between_neutral_defects_in_HSE06": {"binding_eV": {"HSE06": 1.18}, "with_their_carriers_in_the_crystal": ["Cl_O(+1)"]}}, "stable_charges_in_HSE06": [1, 0], "charge_transition_levels": [{"transition": "(+1/0)", "above_valence_band_eV": {"HSE06": 3.04, "PBE0": 3.42, "r2SCAN": 2.46, "r2SCAN_in_the_large_cell": 2.47}, "below_conduction_band_in_HSE06_eV": 1.14}], "parts_alone": {"Cl_O": {"stable_charges_in_HSE06": [1], "charge_transition_levels": []}, "Fe_Ga": {"stable_charges_in_HSE06": [1, 0, -1], "charge_transition_levels": [{"transition": "(+1/0)", "above_valence_band_eV": {"HSE06": 0.64, "PBE0": 1.02, "r2SCAN": 0.58, "r2SCAN_in_the_large_cell": 0.58}, "below_conduction_band_in_HSE06_eV": 3.54}, {"transition": "(0/-1)", "above_valence_band_eV": {"HSE06": 3.79, "PBE0": 4.17, "r2SCAN": 3.19, "r2SCAN_in_the_large_cell": 3.18}, "below_conduction_band_in_HSE06_eV": 0.39}]}}, "states": [{"method": "HSE06", "charge": 1, "stable_for_fermi_levels_eV": [0.0, 3.04], "net_spin_μB": 5, "structure": "One Cl lies 0.37 Å from a 3-fold site of O, with 2 Ga at 2.27 to 2.40 Å, 1 Fe at 2.40 Å and 5 O at 2.85 to 2.89 Å. One Fe lies on a 6-fold site of Ga, with 5 O at 1.93 to 2.13 Å and 1 Cl at 2.40 Å. Those two atoms are 2.40 Å apart. Its largest moments, in μB, are 4.26 on Fe, 0.15 on O, 0.14 on O and 0.13 on O.", "energy_eV": {"HSE06": -1210.751}, "of_which_Kumagai_Oba_correction_eV": 0.239, "nearest_atoms": ["Cl 0.36 0.85 -0.77", "Fe -0.36 -0.85 0.77", "O -2.21 -0.68 0.25", "O -0.46 -2.26 2.09", "O 0.03 -2.24 -0.53", "O 1.61 -0.70 1.33", "O -0.46 0.88 2.00", "Ga -0.60 0.84 -2.83", "Ga -0.36 2.52 0.79"], "next_state_found": {"method": "HSE06", "higher_by_eV": {"HSE06": 0.17}, "net_spin_μB": 5, "structure": "One Cl lies 0.36 Å from a 3-fold site of O, with 1 Fe at 2.34 Å, 2 Ga at 2.39 to 2.40 Å and 8 O at 2.88 to 3.00 Å. One Fe lies 0.69 Å from a 4-fold site of Ga, with 3 O at 1.82 to 1.84 Å and 1 Cl at 2.34 Å. Those two atoms are 2.34 Å apart. Its largest moments, in μB, are 4.18 on Fe, 0.20 on O, 0.20 on O and 0.18 on O."}}, {"method": "HSE06", "charge": 0, "stable_for_fermi_levels_eV": [3.04, 4.18], "net_spin_μB": 4, "structure": "One Cl lies 0.38 Å from a 3-fold site of O, with 2 Ga at 2.24 to 2.38 Å, 1 Fe at 2.37 Å and 3 O at 2.84 to 2.87 Å. One Fe lies on a 6-fold site of Ga, with 5 O at 1.97 to 2.23 Å and 1 Cl at 2.37 Å. Those two atoms are 2.37 Å apart. Its largest moments, in μB, are 3.66 on Fe.", "energy_eV": {"HSE06": -1207.711}, "of_which_Kumagai_Oba_correction_eV": 0, "nearest_atoms": ["Cl 0.37 0.84 -0.74", "Fe -0.37 -0.84 0.74", "O -2.28 -0.72 0.25", "O 0.10 -2.38 -0.55", "O -0.45 -2.41 2.12", "O 1.64 -0.73 1.38", "O -0.46 0.94 2.08", "Ga -0.59 0.79 -2.77", "Ga -0.37 2.47 0.82"], "next_state_found": {"method": "HSE06", "higher_by_eV": {"HSE06": 0.06}, "net_spin_μB": 4, "structure": "One Cl lies 0.34 Å from a 3-fold site of O, with 1 Fe at 2.34 Å, 2 Ga at 2.35 to 2.36 Å and 5 O at 2.88 to 2.90 Å. One Fe lies 0.63 Å from a 4-fold site of Ga, with 3 O at 1.87 to 1.98 Å and 1 Cl at 2.34 Å. Those two atoms are 2.34 Å apart. Its largest moments, in μB, are 3.62 on Fe, 0.10 on O and 0.10 on O."}}], "search": {"charges_tried": [-1, 0, 1, 2, 3, 4, 5], "r2SCAN_relaxations_in_the_small_cell": 418, "r2SCAN_relaxations_in_the_main_cell": 42, "HSE06_relaxations": 16}, "host_crystal": {"lattice": "relaxed in r²SCAN", "primitive_cell_Å": ["0.0000 3.0389 0.0000", "-1.3883 0.0000 5.6397", "6.1273 -1.5195 0.0024"], "atoms_Å": ["Ga 0.7000 0.0000 1.6630", "Ga 4.0390 1.5195 3.9792", "Ga 3.9246 0.0000 1.0480", "Ga 0.8144 1.5195 4.5941", "O 1.1667 0.0000 3.4363", "O 3.5723 1.5195 2.2059", "O 2.0360 0.0000 0.3591", "O 2.7030 1.5195 5.2830", "O 5.0319 0.0000 4.2674", "O -0.2929 1.5195 1.3748"], "static_permittivity_in_r2SCAN_xx_yy_zz": [10.2, 10.4, 12.2], "supercells": {"small": {"atoms": 80, "nearest_image_Å": 9.5}, "main": {"atoms": 170, "nearest_image_Å": 12.6, "matrix": [[-2, -2, -1], [-4, 1, 0], [1, -1, -2]], "k_point": [0.23, -0.188, -0.083]}, "large": {"atoms": 340, "nearest_image_Å": 16.3}}}, "notes_on_the_results": {"notes_with_values_in_HSE06_unless_they_name_another_method": ["Fe_Ga(+1) has another spin within 0.1 eV, so its spin is undecided.", "In HSE06 the host traps a hole by itself, 0.24 eV from the band's edge, so a further one that a defect holds no more than 0.05 eV deeper isn't counted."]}, "run_times": ["search of many r²SCAN relaxations, four at a time, in the small cell, 10 runs (80 atoms): 898 to 5,327 s each on 16 vCPUs (AMD EPYC).", "r²SCAN relaxation, in the main cell, 47 runs: 52 to 490 s each on 8 vCPUs (AMD EPYC, Intel Xeon).", "HSE06 band edges, in the primitive cell (10 atoms): 16 s on 32 vCPUs (AMD EPYC).", "r²SCAN band edges, in the primitive cell, 2 runs (10 atoms): 4 to 44 s each on 32 vCPUs (AMD EPYC).", "HSE06 relaxation, in the main cell, 17 runs: 7 to 19 s each on one H100.", "r²SCAN relaxation, in the large cell: 58 s on 32 vCPUs (AMD EPYC).", "r²SCAN relaxation, in the large cell, 3 runs: 11 to 12 s each on one H100.", "PBE0 relaxation, in the main cell, 4 runs: 7 to 16 s each on one H100.", "PBE0 band edges, in the primitive cell (10 atoms): 13 s on 32 vCPUs (AMD EPYC)."]}